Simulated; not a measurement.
{"formula": "Ta3V3Sn2", "space_group": "R32", "property": "Bader charges", "method": {"name": "r²SCAN, with Bader's analysis of the density", "program": "our DFT code", "known_error": "In our tests on over 100 crystals, our DFT code's and VASP's mean charges of an element differed by 0.01 e in the median, and by about 0.3 e at most, in perchlorates, where our DFT code's match a calculation with all the electrons."}, "notes": ["A Bader charge is not an oxidation state: in a salt it's usually smaller, and in an alloy it also counts how the atoms share the space.", "Our own script averages the atoms' charges, and gives any maximum of the density on a bond between two like atoms of a non-metal or metalloid to those atoms.", "Electrons between the atoms, as in an electride, count as an atom's unless the density has a maximum there.", "The values leave out spin–orbit coupling.", "The remaining notes are on the crystal's structure and ground state.", "r²SCAN can give a metal moments that are too large, or that the real one lacks, and can choose the wrong order."], "caution": "The crystal's structure or ground state is in some doubt; see the notes after the results.", "structure": {"cell": {"a": 7.33, "c": 8.764}, "sites": [["Ta", "9d", 0.244, 0, 0], ["V", "9e", 0.7345, 0, 0.5], ["Sn", "6c", 0, 0, 0.2641]], "relaxed_in": "r²SCAN", "starting_structure": "a calculated one from the Open Quantum Materials Database"}, "values": {"mean_charges_e": {"Ta": 0.12, "V": 0.54, "Sn": -0.98}, "mean_basin_volumes_Å3": {"Ta": 18.2, "V": 12.6, "Sn": 21.8}}, "ground_state": {"method": "r²SCAN", "program": "our DFT code", "energy_above_hull_meV_per_atom": 49, "magnetic_order": "antiferromagnetic", "kind_of_order_is_decided_in_this_method": false}, "notes_on_the_results": {"notes": ["The remaining notes are on the crystal's structure and ground state.", "The magnetic order is undecided, since the lowest states are too close to rank with confidence.", "In its magnetic order, a distortion strains the crystal by up to 0.3%, which is averaged out in the structure that is given."]}, "run_times": {"this_property": ["Our DFT code, r²SCAN single point with Bader charges (16 atoms, 432 k-points, spin-polarised): 5.3 min on 16 vCPUs (AMD EPYC)."]}}